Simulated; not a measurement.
{"formula": "NiPt9Ga2", "space_group": "P4/mmm", "property": "relaxed structure and formation energy", "method": {"name": "r²SCAN", "program": "our DFT code", "known_error": "On magnetic metals in our tests, it missed measured formation enthalpies by 0.08 eV per atom and volumes by 2% on average. Its competing phases and elements may have used any of our builds. Put on one zero, their energies agreed within 0.13 meV per atom in nine of ten, but about one magnetic run in fifty ended in another state."}, "notes": ["A learned potential took the relaxation's first steps, and DFT finished it. No distortion of lower symmetry was looked for, except any that an order of spins or orbitals brings, so the crystal may be unstable against one.", "The values with spin–orbit coupling rest on a further run, with no atom moved and the spins started along c. All the others leave it out. In our tests on six compounds, our DFT code and VASP differed by 0.01 eV per atom on average in the coupling's effect on the formation energy.", "The hull is built from a list of measured and predicted phases of these elements, in the same method. Most of those were relaxed by a learned potential and then loosely by DFT, which in a few left the potential's cell as it was.", "In our tests the cohesive energies of 22 transition metals missed by 0.4 eV per atom on average, and a compound carries its elements' errors in proportion.", "The states at the Fermi level are averaged over about 0.1 eV.", "A label such as Pt1 counts that element's sites, in the structure's order.", "The formation energy is relative to ferromagnetic fcc Ni, fcc Pt and α-Ga.", "Our list of phases has no other structure of this formula, so none was compared.", "r²SCAN can give a metal moments that are too large, or that the real one lacks, and can choose the wrong order."], "caution": "Some of these results are doubtful; see the notes after them.", "values": {"formation_energy_eV_per_atom": -0.313, "energy_above_hull_meV_per_atom": 40, "cohesive_energy_eV_per_atom": 5.43, "band_gap_eV": 0.0, "states_at_fermi_level_per_eV_per_atom": 0.86, "unenhanced_sommerfeld_coefficient_mJ_per_K2_per_mol_of_atoms": 2.03, "density_g_per_cm3": 18.34, "volume_Å3_per_atom": 14.75, "magnetic_order": "antiferromagnetic", "kind_of_order_is_decided_in_this_method": true, "net_moment_μB_per_formula_unit": 0.0, "formation_energy_with_spin_orbit_eV_per_atom": -0.29, "band_gap_with_spin_orbit_eV": 0.0, "states_at_fermi_level_with_spin_orbit_per_eV_per_atom": 0.88, "dimensions_of_bonding": 3, "is_polar": false, "nearest_neighbours_Å": {"Ni–Pt": 2.73, "Pt–Pt": 2.73, "Pt–Ga": 2.76}, "neighbours": {"Ni": "12 Pt (8 at 2.73 and 4 at 2.76 Å) [cuboctahedron]", "Pt1": "8 Pt at 2.73 Å and 4 Ni at 2.76 Å [cuboctahedron]", "Pt2": "8 Pt at 2.76 Å and 4 Ga at 2.77 Å [cuboctahedron]", "Pt3": "4 Ga at 2.76 Å and 8 Pt at 2.76 Å [cuboctahedron]", "Pt4": "2 Ni at 2.73 Å, 8 Pt (2 at 2.73 and 6 at 2.76 Å) and 2 Ga at 2.76 Å [cuboctahedron]", "Ga": "12 Pt (8 at 2.76 and 4 at 2.77 Å) [cuboctahedron]"}, "shortest_distances_of_other_pairs_Å": {"Ni–Ga": 3.86, "Ni–Ni": 3.9, "Ga–Ga": 3.9}, "lowest_mixture_of_other_formulas": [{"formula": "Pt3Ga", "space_group": "P4/mbm", "share_of_atoms": 0.667, "formation_energy_eV_per_atom": -0.48, "structure_is_from": "the Materials Project"}, {"formula": "Ni2Pt7", "space_group": "P-31m", "share_of_atoms": 0.25, "formation_energy_eV_per_atom": -0.093, "structure_is_from": "Alexandria"}, {"formula": "NiPt2", "space_group": "I4/mmm", "share_of_atoms": 0.083, "formation_energy_eV_per_atom": -0.125, "structure_is_from": "Alexandria"}], "energy_above_that_mixture_meV_per_atom": 40}, "structure": {"cell": {"a": 3.897, "c": 11.654}, "sites": [["Ni", "1a", 0, 0, 0], ["Pt", "1c", 0.5, 0.5, 0], ["Pt", "2e", 0, 0.5, 0.5], ["Pt", "2h", 0.5, 0.5, 0.3321], ["Pt", "4i", 0, 0.5, 0.1639], ["Ga", "2g", 0, 0, 0.3314]], "relaxed_in": "r²SCAN", "before_relaxation": {"source": "a calculated one from the Alexandria database", "space_group": "P4/mmm", "cell": {"a": 3.929, "c": 11.786}, "sites": [["Ni", "1a", 0, 0, 0], ["Pt", "1c", 0.5, 0.5, 0], ["Pt", "2e", 0, 0.5, 0.5], ["Pt", "2h", 0.5, 0.5, 0.3323], ["Pt", "4i", 0, 0.5, 0.1638], ["Ga", "2g", 0, 0, 0.3304]]}}, "notes_on_the_results": {"notes": ["In its magnetic order, a distortion strains the crystal by up to 0.3% and shifts atoms by up to 0.02 Å, which is averaged out in the structure that is given."]}, "run_times": {"relaxation_and_ground_state": ["The learned potential PET-OMat, first guess at the structure, which DFT may not use (12 atoms): 7 s on 4 vCPUs (AMD EPYC).", "Our DFT code, r²SCAN single point, 5 runs (12 atoms, spin-polarised): from 26 s (50 k-points) to 5.6 min (243 k-points, light settings) on 4 vCPUs (AMD EPYC), summing to 12 min.", "Our DFT code, r²SCAN single point, 7 runs (spin-polarised): from 20 s (24 atoms, 100 k-points, light settings) to 98 s (24 atoms, 270 k-points) on 16 vCPUs (AMD EPYC), summing to 6.4 min.", "Our DFT code, r²SCAN single point (24 atoms, 270 k-points, spin-polarised): 6.1 min on 32 vCPUs (AMD EPYC).", "Our DFT code, r²SCAN relaxation, 3 runs (spin-polarised): from 2.6 min to 14 min (both of those: 24 atoms, 120 k-points, 5 steps) on 16 vCPUs (AMD EPYC), summing to 21 min.", "Our DFT code, r²SCAN single point (12 atoms, 243 k-points, light settings): 14 s on 4 vCPUs (AMD EPYC).", "Our DFT code, r²SCAN single point, 3 runs (24 atoms, spin-polarised): from 16 s (128 k-points, light settings) to 79 s (270 k-points) on 16 vCPUs (AMD EPYC), summing to 2.4 min.", "Our DFT code, r²SCAN relaxation (24 atoms, 270 k-points, spin-polarised, 5 steps): 60 s on 16 vCPUs (AMD EPYC).", "Our DFT code, r²SCAN single point with band energies (24 atoms, 270 k-points, bands at 120 k-points, spin-polarised): 7.7 min on 16 vCPUs (AMD EPYC).", "Our DFT code, r²SCAN single point with density of states (24 atoms, 48 k-points, 384-point k-mesh for the density of states, spin-polarised): 2.0 min on 16 vCPUs (AMD EPYC).", "Our DFT code, r²SCAN+SOC single point with density of states (24 atoms, 48 k-points, 384-point k-mesh for the density of states): 3.4 min on 16 vCPUs (AMD EPYC).", "Together these used 16 vCPU-hours."]}}